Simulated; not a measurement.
{"formula": "Sc3RhGa5", "space_group": "P-62m", "property": "electric field gradients and quadrupole couplings", "method": {"name": "r²SCAN", "program": "dft", "known_error": "In our tests on 74 crystals, 83 quadrupole couplings of various elements lay typically 10% from the measured ones, and within 25% four times in five, though small ones can be far off."}, "notes": ["The gradients are for atoms at rest. Vzz is the tensor's principal value of largest size. A coupling is the size of eQVzz/h, for the isotope's tabulated quadrupole moment Q (Stone, IAEA, INDC(NDS)-0833, 2021). A site's number counts its element's sites in the structure's order."], "caution": "Some of these results are doubtful; see the notes after them.", "values": {"sites": {"Sc": {"Vzz_1e21_V_per_m2": 1.55, "asymmetry": 0.79, "isotope": "45Sc", "quadrupole_coupling_size_MHz": 8.23, "highest_NQR_line_MHz": 1.65}, "Rh": {"Vzz_1e21_V_per_m2": -0.64, "asymmetry": 0.0}, "Ga1": {"Vzz_1e21_V_per_m2": -6.22, "asymmetry": 0.0, "Vzz_axis": "along c", "isotope": "69Ga", "quadrupole_coupling_size_MHz": 25.7, "highest_NQR_line_MHz": 12.9}, "Ga2": {"Vzz_1e21_V_per_m2": -6.83, "asymmetry": 0.14, "Vzz_axis": "along c", "isotope": "69Ga", "quadrupole_coupling_size_MHz": 28.3, "highest_NQR_line_MHz": 14.2}}}, "structure": {"cell": {"a": 6.618, "c": 4.097}, "sites": [["Sc", "3f", 0.4158, 0, 0], ["Rh", "1a", 0, 0, 0], ["Ga", "2d", "1/3", "2/3", 0.5], ["Ga", "3g", 0.7578, 0, 0.5]], "relaxed_in": "r²SCAN", "starting_structure": "a guess, made by putting other elements into another crystal's structure, and relaxing or resizing it with learned potentials"}, "ground_state": {"method": "r²SCAN", "program": "dft", "energy_above_hull_meV_per_atom": 0, "magnetic_order": "none"}, "notes_on_the_results": {"notes": ["By Löwdin's projections, Ga1's p orbital along the axis of Vzz holds 1.03 electrons, and the two across it 0.80 each on average; Ga2's p orbital along the axis of Vzz holds 0.96 electrons, and the two across it 0.72 each on average. These counts move charge from anions to cations, so they compare only between sites with like neighbours, and to about 0.03 electron. In our tests such counts followed large changes of a gradient, but not always those of about 10%.", "At Sc and Rh, a coarser mesh of k-points may change the gradient by up to a quarter, or by 0.04 × 10²¹ V/m² where it is small."]}, "run_times": {"this_property": ["r²SCAN single point with electric field gradients (9 atoms, 2,940 k-points): 18 s on 16 vCPUs (AMD EPYC).", "r²SCAN single point with electric field gradients (9 atoms, 1,600 k-points): 40 s on 4 vCPUs (AMD EPYC).", "r²SCAN single point (9 atoms, 768 k-points): 34 s on 4 vCPUs (Intel Xeon).", "Together these used 9.7 vCPU-minutes."]}}